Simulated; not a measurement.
{"formula": "Ba6AuZn5", "space_group": "Cmmm", "property": "plasma frequency and Fermi velocity", "method": {"name": "r²SCAN", "program": "The DFT code and BoltzTraP2 26.3.1", "known_error": "In our tests on 28 metals, its plasma frequencies missed the measured ones by 13% in the median and were mostly too high, most of all in the magnets Fe and FeSn, at 1.7 and 2.6 times the measured."}, "notes": ["BoltzTraP2 interpolated the bands from 4416 irreducible k-points. The sums over the Fermi surface are at 300 K, without spin–orbit coupling. The plasma frequency is Drude's, unscreened. All electrons are taken to have one mean free path λ, which isn't calculated. Correlations that make electrons heavier are left out."], "structure": {"cell": {"a": 5.732, "b": 17.297, "c": 8.11}, "sites": [["Ba", "4k", 0, 0, 0.2449], ["Ba", "8n", 0, 0.3364, 0.2493], ["Au", "2b", 0.5, 0, 0], ["Zn", "2c", 0.5, 0, 0.5], ["Zn", "4i", 0, 0.1768, 0], ["Zn", "4j", 0, 0.1655, 0.5]], "relaxed_in": "r²SCAN", "starting_structure": "a calculated one from the Alexandria database"}, "values": {"plasma_frequency_eV": 3.8, "rms_fermi_velocity_1e5_m_per_s": 4.86, "resistivity_times_mean_free_path_1e-16_ohm_m2": 17.7, "lowest_plasma_frequency_eV": 3.66, "highest_plasma_frequency_eV": 4.01, "resistivity_times_mean_free_path_along_best_axis_1e-16_ohm_m2": 15.4, "resistivity_times_mean_free_path_along_worst_axis_1e-16_ohm_m2": 19.8}, "ground_state": {"method": "r²SCAN", "program": "dft", "energy_above_hull_meV_per_atom": 40, "magnetic_order": "none"}, "notes_on_the_results": {"notes": ["The plasma frequency is 4.01 eV along a, 3.72 along b and 3.66 along c, with a root mean square of 3.80. On their own k-mesh, these sums have 0.78 states per eV and atom at the Fermi level.", "The resistivity times λ is 15.4 × 10⁻¹⁶ Ω m² along a, 18.5 along b and 19.8 along c, with a harmonic mean of 17.7."]}, "run_times": {"this_property": ["r²SCAN single point with band energies, 13 runs (12 atoms, 144 k-points): from 12 s (bands at 45 k-points) to 89 s (bands at 1,472 k-points) on 16 vCPUs (AMD EPYC), summing to 9.5 min.", "BoltzTraP2, band interpolation and Boltzmann transport, 5 runs (12 atoms, 10 bands): from 3 s (45 irreducible k-points) to 17 s (1,632 irreducible k-points) on 4 vCPUs (AMD EPYC), summing to 36 s.", "BoltzTraP2, band interpolation and Boltzmann transport (12 atoms, 10 bands, 4,416 irreducible k-points): 1.9 min on 32 vCPUs (AMD EPYC).", "Together these used 3.6 vCPU-hours."]}}